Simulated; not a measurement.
{"formula": "Ca2Ag4In3", "space_group": "P-3m1", "property": "optical response and colour of a metal", "method": {"name": "r²SCAN", "program": "dft", "known_error": "In our tests on 21 metals, its reflectance near 633 nm missed the measured one by 4 percentage points in the median, but by 19 to 28 in copper, TiN and AuAl₂, and in an earlier test by 38 in VN."}, "notes": ["The spectrum is that of independent particles, without local fields or spin–orbit coupling. The free electrons' damping isn't calculated, but taken as 0.1 eV. The transitions between bands are smeared by 0.1 eV, and their lifetimes, which would smooth peaks and dips, are left out.", "A reflectance is a flat surface's at normal incidence, and the colour is that of its mirror reflection in daylight. They and ε are means over polarisations. The film is free-standing and has that mean ε, and the sunlight is AM1.5G. The sphere is far smaller than the wavelength, and a value for a range is a mean over photon energy.", "r²SCAN puts the filled d bands of Ag too high, so any transitions from them begin too low, in a true metal by some tenths of an eV.", "The lowest plasmon is taken as the first energy at which ε₁ rises through zero with an ε₂ under 2, or under 5 if that zero is sharp. The strongest peak of energy loss can lie far higher. Over 8 eV ε₁ often grazes zero, so the plasmon can be many eV wide, and another zero could have counted. Its energy hasn't been tested against measurement."], "structure": {"cell": {"a": 4.943, "c": 9.38}, "sites": [["Ca", "2d", "1/3", "2/3", 0.222], ["Ag", "2c", 0, 0, 0.3505], ["Ag", "2d", "1/3", "2/3", 0.9064], ["In", "1a", 0, 0, 0], ["In", "2d", "1/3", "2/3", 0.5869]], "relaxed_in": "r²SCAN", "starting_structure": "a calculated one from the Alexandria database"}, "values": {"unscreened_plasma_energy_of_free_electrons_eV": 5.09, "least_unscreened_plasma_energy_over_polarisations_eV": 3.91, "polarisation_of_plasmon_and_onset": "across c", "lowest_plasmon_eV": 10.36, "interband_onset_eV": null, "reflectance_percent": {"450 nm": 68, "550 nm": 71, "633 nm": 76, "650 nm": 75}, "permittivity_at_633_nm": {"ε1": -19, "ε2": 17}, "interband_ε2": {"0.5 eV": 81, "0.75 eV": 48, "1 eV": 46, "1.25 eV": 39, "1.5 eV": 31, "2 eV": 15, "3 eV": 7.3, "5 eV": 4.2}, "plasmonic_quality_−ε1/ε2_at_633_nm": 1.1, "colour_CIELAB": {"L*": 88, "a*": 0, "b*": 3, "C*": 3}, "sunlight_absorbed_by_an_opaque_piece_percent": 27, "daylight_through_a_10_nm_film_percent": 26, "width_of_hyperbolic_range_eV": 0.0, "absorption_of_a_small_sphere_in_water_um2_per_um3": {"400 to 700 nm": 18, "700 to 1350 nm": 3.3}, "mean_interband_ε2_from_800_to_2500_nm": 46}, "ground_state": {"method": "r²SCAN", "program": "dft", "energy_above_hull_meV_per_atom": 72, "magnetic_order": "none"}, "notes_on_the_results": {"notes": ["The free electrons' plasma energy is 5.09 eV (5.6 across c and 3.9 along c). The plasmon is given for light polarised across c, where the crystal conducts best. With the transitions between bands, the lowest plasmon lies at 10.36 eV, where that polarisation's ε₁ rises through zero and ε₂, with the free electrons' part, is 0.76.", "For light polarised across c, the ε₂ of the transitions between bands is already over 1 at 0.3 eV, the lowest energy that is looked at, so no onset is given. A clear window, in which it stays under 1 just above the plasmon, is looked for only where the plasmon lies under 5 eV.", "At 633 nm, depending on the polarisation, it reflects 75% across c and 77% along c, a contrast of 2 points.", "The absorption of a small sphere of it in water has no strong, clear peak between 0.5 and 5 eV, but rises to 119 μm² per μm³ by 5 eV. The sphere's plasmon needs ε₁ near −3.5 and a small ε₂.", "From 0.77 eV to 1.10 eV, ε₁ is negative for one polarisation and positive for another. But to count as hyperbolic it has to be larger in size than ε₂ in both, and no such range is 0.05 eV wide. Within that stretch it comes nearest at 0.92 eV, where ε is −36 + 44i across c and 8.8 + 57i along c."]}, "run_times": {"this_property": ["r²SCAN single point with independent-particle optics (9 atoms, 375 k-points, 136 bands, k·p interpolation between the k-points): 2.1 min on 4 vCPUs (Intel Xeon)."]}}